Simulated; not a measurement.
{"formula": "Cs2Au2TiTe4", "space_group": "C222", "property": "lattice thermal conductivity", "of": {"temperature_K": 300}, "method": {"name": "the phonons' Boltzmann equation with three-phonon, four-phonon and isotope scattering, and wave-like tunnelling between branches, on forces from r²SCAN+rVV10", "program": "The DFT code, phono3py 4.13 and FourPhonon 1.3, with our own scripts for the force constants", "known_error": "In our test of r²SCAN near 300 K on 7 crystals with such strongly damped phonons, it was typically a factor of 1.4 from the measured value, and mostly too low."}, "notes": ["The crystal is taken as perfectly ordered, and any mixing of its elements on one kind of site, as in a solid solution, would usually lower the conductivity, and greatly if their masses differ widely.", "The conductivity is a mean over directions, for the perfect lattice as it is at 0 K, whether or not that survives to this temperature.", "The force constants were fitted to the forces in 158 randomly displaced supercells, with Born charges found by perturbation theory with r²SCAN.", "The strongest bonds set the cubic forces' share, which says little of a loosely held atom.", "The carriers' medians are weighted by the heat that each mode carries, and that of the free path needn't be the product of the other two. These medians follow whichever modes still carry the heat, so more scattering can raise them.", "Branches are counted from the lowest at each wavevector.", "The phonons' mesh has 1,210 wavevectors, and a listed mode's share of the heat is that of all its equivalent wavevectors together. The modes nearest Γ also stand for the longer waves that the mesh misses, so their shares, and those of the lowest frequencies, depend on the mesh.", "Tunnelling between branches is in the conductivity, and is left out of the shares of the heat and of the medians.", "An element's sites are numbered in the order in which the structure lists them.", "Wavevectors q are in the reciprocal axes of the conventional cell.", "The values leave out spin–orbit coupling.", "The remaining notes are on the crystal's structure and ground state.", "Without spin–orbit coupling, a narrow gap in r²SCAN+rVV10 of a compound of Sb, Te, Hg or Tl can be too wide as well as too narrow."], "caution": "Some of these results are doubtful; see the notes after them.", "values": {"conductivity_W_per_m_K": 0.46, "conductivity_by_axis_W_per_m_K": {"a": 0.5, "b": 0.4, "c": 0.48}, "isotopically_pure_conductivity_W_per_m_K": 0.47, "conductivity_in_100_nm_grains_W_per_m_K": 0.34, "conductivity_by_axis_within_one_100_nm_grain_W_per_m_K": {"a": 0.36, "b": 0.3, "c": 0.35}, "frequency_below_which_heat_is_carried_in_100_nm_grains_cm-1": {"50%": 20, "90%": 43}, "percent_of_heat_by_the_lowest_three_branches_in_100_nm_grains": 80, "lattice_thermal_diffusivity_mm2_per_s": 0.39, "isochoric_heat_capacity_MJ_per_m3_K": 1.19, "heat_carriers": {"median_free_path_nm": 30, "median_speed_km_per_s": 1.3, "median_lifetime_ps": 18, "percent_of_heat_capacity_that_carries_half_the_heat": 0.35}, "frequency_below_which_heat_is_carried_cm-1": {"50%": 17, "90%": 35}, "percent_of_heat_by_frequency_cm-1": {"0 to 10": 16, "10 to 20": 47, "20 to 30": 23, "30 to 40": 7, "40 to 50": 2, "50 to 60": 2, "over 60": 3}, "percent_of_heat_by_branch": {"1": 37, "2": 21, "3": 28, "4": 6, "5": 1, "6": 1, "7 to 27": 7}, "modes_that_carry_the_most_heat": [{"branch": 3, "at": "q = (1/11, 0, 1/11)", "equivalent_wavevectors": 4, "frequency_cm-1": 18, "speed_km_per_s": 2.5, "lifetime_ps": 44, "percent_of_heat": 4.8}, {"branch": 3, "at": "q = (0, 1/5, 0)", "equivalent_wavevectors": 2, "frequency_cm-1": 10, "speed_km_per_s": 2.2, "lifetime_ps": 81, "percent_of_heat": 3.9}, {"branch": 3, "at": "q = (0, 0, 1/11)", "equivalent_wavevectors": 2, "frequency_cm-1": 13, "speed_km_per_s": 2.7, "lifetime_ps": 50, "percent_of_heat": 3.9}, {"branch": 3, "at": "q = (1/11, 0, 0)", "equivalent_wavevectors": 2, "frequency_cm-1": 13, "speed_km_per_s": 2.7, "lifetime_ps": 48, "percent_of_heat": 3.7}, {"branch": 1, "at": "q = (1/11, 0, 0)", "equivalent_wavevectors": 2, "frequency_cm-1": 7, "speed_km_per_s": 1.4, "lifetime_ps": 140, "percent_of_heat": 2.9}, {"branch": 3, "at": "q = (1/11, 1/5, 1/11)", "equivalent_wavevectors": 8, "frequency_cm-1": 21, "speed_km_per_s": 2.4, "lifetime_ps": 15, "percent_of_heat": 2.6}, {"branch": 1, "at": "q = (1/11, 1/5, 1/11)", "equivalent_wavevectors": 8, "frequency_cm-1": 10, "speed_km_per_s": 1.3, "lifetime_ps": 47, "percent_of_heat": 2.5}, {"branch": 1, "at": "q = (0, 0, 1/11)", "equivalent_wavevectors": 2, "frequency_cm-1": 7, "speed_km_per_s": 1.4, "lifetime_ps": 120, "percent_of_heat": 2.5}], "heat_capacity_weighted_anharmonic_linewidth_percent_of_frequency": 5.6, "cubic_forces_at_classical_thermal_displacements_percent_of_harmonic": 24, "four_phonon_percent_of_heat_carrying_phonons_scattering": 12, "tunnelling_percent_of_conductivity": 13}, "structure": {"cell": {"a": 6.373, "b": 15.081, "c": 6.364}, "sites": [["Cs", "4k", 0.25, 0.25, 0.2618], ["Au", "2a", 0, 0, 0], ["Au", "2c", 0.5, 0, 0.5], ["Ti", "2b", 0, 0.5, 0], ["Te", "8l", 0.238, 0.396, 0.7633]], "relaxed_in": "r²SCAN+rVV10", "starting_structure": "a calculated one from the Open Quantum Materials Database"}, "ground_state": {"method": "r²SCAN+rVV10", "program": "dft", "energy_above_hull_meV_per_atom": 0, "magnetic_order": "none"}, "notes_on_the_results": {"notes": ["The conductivity would be 14% higher without four-phonon scattering, and unchanged in the relaxation-time approximation.", "Our own correction for the longest sound waves, which phono3py's mesh samples poorly, gives 14% of the conductivity.", "The grains' walls are taken to scatter every phonon. The conductivity in grains includes 0.06 W/(m K) of tunnelling, which was calculated again with the walls' scattering added to the modes' widths. The values by axis within one grain include tunnelling.", "Tunnelling isn't calculated again for the mean values without four-phonon scattering and with one isotope of each element, but is held at 0.06 W/(m K).", "By the fitted force constants, the lowest optical mode at Γ is 27 cm⁻¹, with 71% of its kinetic energy on Au (37% on Au1 and 34% on Au2) and 21% on Te; and the lowest mode of the waves that double the cell, at q = (0, 0, 1/2), is 24 cm⁻¹, moving the atoms mostly along a, with 48% of its kinetic energy on Te, 29% on Cs and 19% on Au (17% on Au1). Under 40 cm⁻¹ the fit can be off by tens of cm⁻¹, and can hide a weak instability. A mode can be low because its atoms are heavy, so these shares needn't show which atom is held most loosely.", "At 300 K its phonons are strongly damped. Heat then also shifts their frequencies, which is left out, and can change the value by a third or more.", "A separate calculation of its harmonic spectrum, by frozen waves, found no imaginary mode at its own wavevectors."]}, "run_times": {"this_property": ["Drawing of randomly displaced supercells: 2 s on 4 vCPUs (AMD EPYC).", "r²SCAN+rVV10 single point, 150 runs: from 5 s (27 atoms, 2×2×2 k-mesh) to 35 s (36 atoms, 2×2×2 k-mesh) on 16 vCPUs, summing to 31 min.", "r²SCAN+rVV10 single point, 12 runs (27 atoms, 6 k-points): 22 to 34 s each on 4 vCPUs (Intel Xeon), summing to 5.3 min.", "r²SCAN DFPT permittivity and Born charges with their ground state (9 atoms, 72 k-points, further k-points of its own for the field's response): 34 s on 16 vCPUs (AMD EPYC).", "phono3py and FourPhonon, phonon Boltzmann transport with three-phonon scattering and randomly sampled four-phonon processes, after a fit of force constants to given forces (9 atoms, 1,210 three-phonon q-points): 3.0 min on 16 vCPUs (Intel Xeon).", "Together these used 9.5 vCPU-hours."]}}